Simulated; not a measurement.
{"formula": "Ca2IrAg", "space_group": "P4/mmm", "property": "plasma frequency and Fermi velocity", "method": {"name": "r²SCAN", "program": "The DFT code and BoltzTraP2 26.3.1", "known_error": "In our tests on 28 metals, its plasma frequencies missed the measured ones by 13% in the median and were mostly too high, most of all in the magnets Fe and FeSn, at 1.7 and 2.6 times the measured."}, "notes": ["BoltzTraP2 interpolated the bands from 1365 irreducible k-points. The sums over the Fermi surface are at 300 K, without spin–orbit coupling. The plasma frequency is Drude's, unscreened. All electrons are taken to have one mean free path λ, which isn't calculated. Correlations that make electrons heavier are left out."], "structure": {"cell": {"a": 3.417, "c": 7.544}, "sites": [["Ca", "2g", 0, 0, 0.2209], ["Ir", "1c", 0.5, 0.5, 0], ["Ag", "1d", 0.5, 0.5, 0.5]], "relaxed_in": "r²SCAN", "starting_structure": "a calculated one from the Alexandria database"}, "values": {"plasma_frequency_eV": 4.55, "rms_fermi_velocity_1e5_m_per_s": 8.1, "resistivity_times_mean_free_path_1e-16_ohm_m2": 20.1, "lowest_plasma_frequency_eV": 4.51, "highest_plasma_frequency_eV": 4.56, "resistivity_times_mean_free_path_along_best_axis_1e-16_ohm_m2": 20.0, "resistivity_times_mean_free_path_along_worst_axis_1e-16_ohm_m2": 20.3}, "ground_state": {"method": "r²SCAN", "program": "dft", "energy_above_hull_meV_per_atom": 97, "magnetic_order": "none"}, "notes_on_the_results": {"notes": ["The plasma frequency is 4.56 eV in the ab plane and 4.51 along c, with a root mean square of 4.55. On their own k-mesh, these sums have 0.27 states per eV and atom at the Fermi level.", "The resistivity times λ is 20.0 × 10⁻¹⁶ Ω m² in the ab plane and 20.3 along c, with a harmonic mean of 20.1."]}, "run_times": {"this_property": ["r²SCAN single point with band energies, 6 runs (4 atoms, 486 k-points): from 11 s (bands at 92 k-points) to 24 s (bands at 544 k-points) on 4 vCPUs (Intel Xeon), summing to 1.8 min.", "r²SCAN single point with band energies (4 atoms, 486 k-points, bands at 1,365 k-points): 12 s on 16 vCPUs (Intel Xeon).", "BoltzTraP2, band interpolation and Boltzmann transport, 4 runs (4 atoms, 4 bands): from 9 s (92 irreducible k-points) to 23 s (1,365 irreducible k-points) on 4 vCPUs (AMD EPYC), summing to 54 s.", "Together these used 14 vCPU-minutes."]}}